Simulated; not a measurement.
{"formula": "La6SbAs3S2", "space_group": "C2/m", "property": "plasma frequency and Fermi velocity", "method": {"name": "r²SCAN+rVV10", "program": "The DFT code and BoltzTraP2 26.3.1", "known_error": "In our tests on 28 metals, its plasma frequencies missed the measured ones by 13% in the median and were mostly too high, most of all in the magnets Fe and FeSn, at 1.7 and 2.6 times the measured."}, "notes": ["BoltzTraP2 interpolated the bands from 1171 irreducible k-points. The sums over the Fermi surface are at 300 K, without spin–orbit coupling. The plasma frequency is Drude's, unscreened. All electrons are taken to have one mean free path λ, which isn't calculated. Correlations that make electrons heavier are left out."], "structure": {"cell": {"a": 18.923, "b": 4.343, "c": 8.696, "beta": 103.38}, "sites": [["La", "4i", 0.1667, 0, 0.5832], ["La", "4i", 0.1712, 0, 0.0855], ["La", "4i", 0.4986, 0, 0.7379], ["Sb", "2a", 0, 0, 0], ["As", "2c", 0, 0, 0.5], ["As", "4i", 0.3341, 0, 0.1698], ["S", "4i", 0.3305, 0, 0.6627]], "relaxed_in": "r²SCAN+rVV10", "starting_structure": "a calculated one from the Alexandria database"}, "values": {"plasma_frequency_eV": 3.43, "rms_fermi_velocity_1e5_m_per_s": 6.49, "resistivity_times_mean_free_path_1e-16_ohm_m2": 27.8, "lowest_plasma_frequency_eV": 3.35, "highest_plasma_frequency_eV": 3.51, "resistivity_times_mean_free_path_along_best_axis_1e-16_ohm_m2": 27.0, "resistivity_times_mean_free_path_along_worst_axis_1e-16_ohm_m2": 29.4}, "ground_state": {"method": "r²SCAN+rVV10", "program": "dft", "energy_above_hull_meV_per_atom": 28, "magnetic_order": "none"}, "notes_on_the_results": {"notes": ["The plasma frequency is 3.51 eV at 25° from [101], 3.44 along b and 3.35 at 17° from [10−1], with a root mean square of 3.43. On their own k-mesh, these sums have 0.31 states per eV and atom at the Fermi level.", "The resistivity times λ is 29.4 × 10⁻¹⁶ Ω m² at 11° from [10−1] and 27.0 across that direction, with a harmonic mean of 27.8."]}, "run_times": {"this_property": ["r²SCAN+rVV10 single point with band energies, 7 runs (12 atoms, 135 k-points): from 17 s (bands at 69 k-points) to 67 s (bands at 1,171 k-points) on 16 vCPUs (AMD EPYC), summing to 4.0 min.", "BoltzTraP2, band interpolation and Boltzmann transport, 4 runs (12 atoms, 4 bands): from 3 s (69 irreducible k-points) to 8 s (1,171 irreducible k-points) on 4 vCPUs (AMD EPYC), summing to 18 s.", "Together these used 65 vCPU-minutes."]}}